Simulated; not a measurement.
{"series": "abstraction by a radical, as the crystal changes (reaction: CH₃(g) + H* → CH₄(g); face: (0001); cover of the other sites: H)", "what_changes": "the crystal", "about": "These values are gathered from the members' own records, and the series may have further members that aren't given here. A pair of members is compared in the methods that have both. The methods disagree on it if two put it in opposite orders, each by more than any stated margin, and it's otherwise too close to tell if one is within that margin. Signs are counted likewise. A percentage is null where the mean size is within the margin. Agreement between methods doesn't show that they're right.", "quantities": [{"quantity": "the barrier from the lowest earlier minimum on the surface to the saddle, in eV", "methods_and_checks": [{"for": ["4H-SiC, at a surface Si atom"], "about": "Plane-wave PAW DFT on slabs in the DFT code, with no zero-point terms. A learned potential proposed the structures, r²SCAN+rVV10 converged them, and any other method is a single point on those. This sort of step missed our check against measurements. Against 3 measured activation energies for an H atom to take hydrogen from silicon or diamond, with zero-point terms added and the lowest of our mechanisms for each, r²SCAN+rVV10 was off by 0.15 eV on average (131% of their mean size), and too low in each. Most of that error is diamond's, as silicon has almost no barrier. RPBE has no dispersion term, so can put a state that dispersion binds, as it does a large adsorbed molecule, far too high. The methods' agreement is therefore also counted without it. A value “on a cluster” is a hybrid's on the slab, corrected to the named method on a cluster that is cut from it, and so isn't independent of that hybrid's."}, {"for": ["AlN, at a surface Al atom, with one top atom in four uncovered", "GaN, at a surface Ga atom, with one top atom in four uncovered", "InN, at a surface In atom, with one top atom in four uncovered"], "about": "Plane-wave PAW DFT on slabs in the DFT code, with no zero-point terms. A learned potential proposed the structures, r²SCAN+rVV10 converged them, and any other method is a single point on those. This sort of step missed our check against measurements. Against 3 measured activation energies for an H atom to take hydrogen from silicon or diamond, with zero-point terms added and the lowest of our mechanisms for each, r²SCAN+rVV10 was off by 0.15 eV on average (131% of their mean size), and too low in each. Most of that error is diamond's, as silicon has almost no barrier. RPBE has no dispersion term, so can put a state that dispersion binds, as it does a large adsorbed molecule, far too high. The methods' agreement is therefore also counted without it."}], "members": [{"member": "4H-SiC, at a surface Si atom", "r²SCAN+rVV10": 0.14, "CCSD(T) on a cluster": 0.3, "HSE06-D3(BJ)": 0.12, "rev-vdW-DF2": 0.04, "RPBE": 0.18, "ωB97M-V": 0.28}, {"member": "AlN, at a surface Al atom, with one top atom in four uncovered", "r²SCAN+rVV10": 0.45, "HSE06-D3(BJ)": 0.44, "rev-vdW-DF2": 0.34, "RPBE": 0.36, "ωB97M-V": 0.58}, {"member": "GaN, at a surface Ga atom, with one top atom in four uncovered", "r²SCAN+rVV10": 0.82, "HSE06-D3(BJ)": 0.76, "rev-vdW-DF2": 0.73, "RPBE": 0.72}, {"member": "InN, at a surface In atom, with one top atom in four uncovered", "note": "A path with no barrier was found."}], "agreement": {"margin": 0.03, "all methods but CCSD(T) on a cluster and RPBE": {"on_each_member's_sign": {"agree": 3, "disagree": 0}, "on_each_pair's_order": {"agree": 3, "disagree": 0}}, "all methods": {"on_each_member's_sign": {"agree": 3, "disagree": 0}, "on_each_pair's_order": {"agree": 3, "disagree": 0}}, "HSE06-D3(BJ) against r²SCAN+rVV10": {"on_each_member's_sign": {"agree": 3, "disagree": 0}, "on_each_pair's_order": {"agree": 3, "disagree": 0}, "mean_difference": -0.03, "mean_absolute_difference_as_percent_of_the_mean_size": 6.4, "mean_absolute_difference_in_changes_between_members_as_percent_of_their_mean_size": 7.4}, "rev-vdW-DF2 against r²SCAN+rVV10": {"on_each_member's_sign": {"agree": 3, "disagree": 0}, "on_each_pair's_order": {"agree": 3, "disagree": 0}, "mean_difference": -0.1, "mean_absolute_difference_as_percent_of_the_mean_size": 21.3, "mean_absolute_difference_in_changes_between_members_as_percent_of_their_mean_size": 2.9}, "ωB97M-V against r²SCAN+rVV10": {"on_each_member's_sign": {"agree": 2, "disagree": 0}, "on_each_pair's_order": {"agree": 1, "disagree": 0}, "mean_difference": 0.135, "mean_absolute_difference_as_percent_of_the_mean_size": 45.8, "mean_absolute_difference_in_changes_between_members_as_percent_of_their_mean_size": 3.2}, "RPBE against r²SCAN+rVV10": {"on_each_member's_sign": {"agree": 3, "disagree": 0}, "on_each_pair's_order": {"agree": 3, "disagree": 0}, "mean_difference": -0.05, "mean_absolute_difference_as_percent_of_the_mean_size": 16.3, "mean_absolute_difference_in_changes_between_members_as_percent_of_their_mean_size": 20.6}}}, {"quantity": "the largest rise on the whole way from the reactants to the products, any desorption included, in eV", "methods_and_checks": [{"for": ["4H-SiC, at a surface Si atom"], "about": "Plane-wave PAW DFT on slabs in the DFT code, with no zero-point terms. A learned potential proposed the structures, r²SCAN+rVV10 converged them, and any other method is a single point on those. This sort of step missed our check against measurements. Against 3 measured activation energies for an H atom to take hydrogen from silicon or diamond, with zero-point terms added and the lowest of our mechanisms for each, r²SCAN+rVV10 was off by 0.15 eV on average (131% of their mean size), and too low in each. Most of that error is diamond's, as silicon has almost no barrier. RPBE has no dispersion term, so can put a state that dispersion binds, as it does a large adsorbed molecule, far too high. The methods' agreement is therefore also counted without it. A value “on a cluster” is a hybrid's on the slab, corrected to the named method on a cluster that is cut from it, and so isn't independent of that hybrid's."}, {"for": ["AlN, at a surface Al atom, with one top atom in four uncovered", "GaN, at a surface Ga atom, with one top atom in four uncovered", "InN, at a surface In atom, with one top atom in four uncovered"], "about": "Plane-wave PAW DFT on slabs in the DFT code, with no zero-point terms. A learned potential proposed the structures, r²SCAN+rVV10 converged them, and any other method is a single point on those. This sort of step missed our check against measurements. Against 3 measured activation energies for an H atom to take hydrogen from silicon or diamond, with zero-point terms added and the lowest of our mechanisms for each, r²SCAN+rVV10 was off by 0.15 eV on average (131% of their mean size), and too low in each. Most of that error is diamond's, as silicon has almost no barrier. RPBE has no dispersion term, so can put a state that dispersion binds, as it does a large adsorbed molecule, far too high. The methods' agreement is therefore also counted without it."}], "members": [{"member": "4H-SiC, at a surface Si atom", "r²SCAN+rVV10": 0.14, "CCSD(T) on a cluster": 0.3, "HSE06-D3(BJ)": 0.13, "rev-vdW-DF2": 0.1, "RPBE": 0.2, "ωB97M-V": 0.28}, {"member": "AlN, at a surface Al atom, with one top atom in four uncovered", "r²SCAN+rVV10": 0.59, "HSE06-D3(BJ)": 0.63, "rev-vdW-DF2": 0.46, "RPBE": 0.36, "ωB97M-V": 0.6}, {"member": "GaN, at a surface Ga atom, with one top atom in four uncovered", "r²SCAN+rVV10": 0.82, "HSE06-D3(BJ)": 0.76, "rev-vdW-DF2": 0.73, "RPBE": 0.72}, {"member": "InN, at a surface In atom, with one top atom in four uncovered", "note": "No saddle was found. Its own record lists a doubt. One of its states has partly filled levels, and so no true spin state.", "r²SCAN+rVV10": 0.32, "HSE06-D3(BJ)": 0.34, "rev-vdW-DF2": 0.22, "RPBE": 0.0}], "agreement": {"margin": 0.03, "all methods but CCSD(T) on a cluster and RPBE": {"on_each_member's_sign": {"agree": 4, "disagree": 0}, "on_each_pair's_order": {"agree": 6, "disagree": 0}}, "all methods": {"on_each_member's_sign": {"agree": 3, "disagree": 0, "too_close_to_tell": 1}, "on_each_pair's_order": {"agree": 5, "disagree": 1}}, "HSE06-D3(BJ) against r²SCAN+rVV10": {"on_each_member's_sign": {"agree": 4, "disagree": 0}, "on_each_pair's_order": {"agree": 6, "disagree": 0}, "mean_difference": -0.0025, "mean_absolute_difference_as_percent_of_the_mean_size": 7.0, "mean_absolute_difference_in_changes_between_members_as_percent_of_their_mean_size": 14.3}, "rev-vdW-DF2 against r²SCAN+rVV10": {"on_each_member's_sign": {"agree": 4, "disagree": 0}, "on_each_pair's_order": {"agree": 6, "disagree": 0}, "mean_difference": -0.09, "mean_absolute_difference_as_percent_of_the_mean_size": 19.3, "mean_absolute_difference_in_changes_between_members_as_percent_of_their_mean_size": 12.1}, "ωB97M-V against r²SCAN+rVV10": {"on_each_member's_sign": {"agree": 2, "disagree": 0}, "on_each_pair's_order": {"agree": 1, "disagree": 0}, "mean_difference": 0.075, "mean_absolute_difference_as_percent_of_the_mean_size": 20.5, "mean_absolute_difference_in_changes_between_members_as_percent_of_their_mean_size": 28.9}, "RPBE against r²SCAN+rVV10": {"on_each_member's_sign": {"agree": 3, "disagree": 0, "too_close_to_tell": 1}, "on_each_pair's_order": {"agree": 5, "disagree": 1}, "mean_difference": -0.147, "mean_absolute_difference_as_percent_of_the_mean_size": 38.0, "mean_absolute_difference_in_changes_between_members_as_percent_of_their_mean_size": 55.0}}}, {"quantity": "the saddle's energy from the gas, in eV", "methods_and_checks": [{"for": ["4H-SiC, at a surface Si atom"], "about": "Plane-wave PAW DFT on slabs in the DFT code, with no zero-point terms. A learned potential proposed the structures, r²SCAN+rVV10 converged them, and any other method is a single point on those. This sort of step missed our check against measurements. Against 3 measured activation energies for an H atom to take hydrogen from silicon or diamond, with zero-point terms added and the lowest of our mechanisms for each, r²SCAN+rVV10 was off by 0.15 eV on average (131% of their mean size), and too low in each. Most of that error is diamond's, as silicon has almost no barrier. RPBE has no dispersion term, so can put a state that dispersion binds, as it does a large adsorbed molecule, far too high. The methods' agreement is therefore also counted without it. A value “on a cluster” is a hybrid's on the slab, corrected to the named method on a cluster that is cut from it, and so isn't independent of that hybrid's."}, {"for": ["AlN, at a surface Al atom, with one top atom in four uncovered", "GaN, at a surface Ga atom, with one top atom in four uncovered", "InN, at a surface In atom, with one top atom in four uncovered"], "about": "Plane-wave PAW DFT on slabs in the DFT code, with no zero-point terms. A learned potential proposed the structures, r²SCAN+rVV10 converged them, and any other method is a single point on those. This sort of step missed our check against measurements. Against 3 measured activation energies for an H atom to take hydrogen from silicon or diamond, with zero-point terms added and the lowest of our mechanisms for each, r²SCAN+rVV10 was off by 0.15 eV on average (131% of their mean size), and too low in each. Most of that error is diamond's, as silicon has almost no barrier. RPBE has no dispersion term, so can put a state that dispersion binds, as it does a large adsorbed molecule, far too high. The methods' agreement is therefore also counted without it."}], "members": [{"member": "4H-SiC, at a surface Si atom", "r²SCAN+rVV10": 0.06, "CCSD(T) on a cluster": 0.2, "HSE06-D3(BJ)": 0.0, "rev-vdW-DF2": -0.06, "RPBE": 0.2, "ωB97M-V": 0.18}, {"member": "AlN, at a surface Al atom, with one top atom in four uncovered", "r²SCAN+rVV10": -0.62, "HSE06-D3(BJ)": -0.65, "rev-vdW-DF2": -0.69, "RPBE": -0.17, "ωB97M-V": -0.48}, {"member": "GaN, at a surface Ga atom, with one top atom in four uncovered", "r²SCAN+rVV10": -0.07, "HSE06-D3(BJ)": -0.09, "rev-vdW-DF2": -0.2, "RPBE": 0.36}, {"member": "InN, at a surface In atom, with one top atom in four uncovered", "note": "A path with no barrier was found."}], "agreement": {"margin": 0.03, "all methods but CCSD(T) on a cluster and RPBE": {"on_each_member's_sign": {"agree": 2, "disagree": 1}, "on_each_pair's_order": {"agree": 3, "disagree": 0}}, "all methods": {"on_each_member's_sign": {"agree": 1, "disagree": 2}, "on_each_pair's_order": {"agree": 2, "disagree": 1}}, "HSE06-D3(BJ) against r²SCAN+rVV10": {"on_each_member's_sign": {"agree": 2, "disagree": 0, "too_close_to_tell": 1}, "on_each_pair's_order": {"agree": 3, "disagree": 0}, "mean_difference": -0.0367, "mean_absolute_difference_as_percent_of_the_mean_size": 14.7, "mean_absolute_difference_in_changes_between_members_as_percent_of_their_mean_size": 5.9}, "rev-vdW-DF2 against r²SCAN+rVV10": {"on_each_member's_sign": {"agree": 2, "disagree": 1}, "on_each_pair's_order": {"agree": 3, "disagree": 0}, "mean_difference": -0.107, "mean_absolute_difference_as_percent_of_the_mean_size": 42.7, "mean_absolute_difference_in_changes_between_members_as_percent_of_their_mean_size": 8.8}, "ωB97M-V against r²SCAN+rVV10": {"on_each_member's_sign": {"agree": 2, "disagree": 0}, "on_each_pair's_order": {"agree": 1, "disagree": 0}, "mean_difference": 0.13, "mean_absolute_difference_as_percent_of_the_mean_size": 38.2, "mean_absolute_difference_in_changes_between_members_as_percent_of_their_mean_size": 2.9}, "RPBE against r²SCAN+rVV10": {"on_each_member's_sign": {"agree": 2, "disagree": 1}, "on_each_pair's_order": {"agree": 2, "disagree": 1}, "mean_difference": 0.34, "mean_absolute_difference_as_percent_of_the_mean_size": 136.0, "mean_absolute_difference_in_changes_between_members_as_percent_of_their_mean_size": 45.6}}}, {"quantity": "the adsorption energy, in eV", "methods_and_checks": [{"for": ["4H-SiC, at a surface Si atom"], "about": "Plane-wave PAW DFT on slabs in the DFT code, with no zero-point terms. A learned potential proposed the structures, r²SCAN+rVV10 converged them, and any other method is a single point on those. This sort of step missed our check against measurements. Against 3 measured activation energies for an H atom to take hydrogen from silicon or diamond, with zero-point terms added and the lowest of our mechanisms for each, r²SCAN+rVV10 was off by 0.15 eV on average (131% of their mean size), and too low in each. Most of that error is diamond's, as silicon has almost no barrier. RPBE has no dispersion term, so can put a state that dispersion binds, as it does a large adsorbed molecule, far too high. The methods' agreement is therefore also counted without it. A value “on a cluster” is a hybrid's on the slab, corrected to the named method on a cluster that is cut from it, and so isn't independent of that hybrid's."}, {"for": ["AlN, at a surface Al atom, with one top atom in four uncovered", "GaN, at a surface Ga atom, with one top atom in four uncovered"], "about": "Plane-wave PAW DFT on slabs in the DFT code, with no zero-point terms. A learned potential proposed the structures, r²SCAN+rVV10 converged them, and any other method is a single point on those. This sort of step missed our check against measurements. Against 3 measured activation energies for an H atom to take hydrogen from silicon or diamond, with zero-point terms added and the lowest of our mechanisms for each, r²SCAN+rVV10 was off by 0.15 eV on average (131% of their mean size), and too low in each. Most of that error is diamond's, as silicon has almost no barrier. RPBE has no dispersion term, so can put a state that dispersion binds, as it does a large adsorbed molecule, far too high. The methods' agreement is therefore also counted without it."}], "members": [{"member": "4H-SiC, at a surface Si atom", "r²SCAN+rVV10": -0.08, "CCSD(T) on a cluster": -0.1, "HSE06-D3(BJ)": -0.12, "rev-vdW-DF2": -0.1, "RPBE": 0.02, "ωB97M-V": -0.1}, {"member": "AlN, at a surface Al atom, with one top atom in four uncovered", "r²SCAN+rVV10": -1.07, "HSE06-D3(BJ)": -1.09, "rev-vdW-DF2": -1.03, "RPBE": -0.53, "ωB97M-V": -1.06}, {"member": "GaN, at a surface Ga atom, with one top atom in four uncovered", "r²SCAN+rVV10": -0.9, "HSE06-D3(BJ)": -0.86, "rev-vdW-DF2": -0.92, "RPBE": -0.36}], "agreement": {"margin": 0.03, "all methods but CCSD(T) on a cluster and RPBE": {"on_each_member's_sign": {"agree": 3, "disagree": 0}, "on_each_pair's_order": {"agree": 3, "disagree": 0}}, "all methods": {"on_each_member's_sign": {"agree": 2, "disagree": 0, "too_close_to_tell": 1}, "on_each_pair's_order": {"agree": 3, "disagree": 0}}, "HSE06-D3(BJ) against r²SCAN+rVV10": {"on_each_member's_sign": {"agree": 3, "disagree": 0}, "on_each_pair's_order": {"agree": 3, "disagree": 0}, "mean_difference": -0.00667, "mean_absolute_difference_as_percent_of_the_mean_size": 4.9, "mean_absolute_difference_in_changes_between_members_as_percent_of_their_mean_size": 8.1}, "rev-vdW-DF2 against r²SCAN+rVV10": {"on_each_member's_sign": {"agree": 3, "disagree": 0}, "on_each_pair's_order": {"agree": 3, "disagree": 0}, "mean_difference": 0.0, "mean_absolute_difference_as_percent_of_the_mean_size": 3.9, "mean_absolute_difference_in_changes_between_members_as_percent_of_their_mean_size": 6.1}, "ωB97M-V against r²SCAN+rVV10": {"on_each_member's_sign": {"agree": 2, "disagree": 0}, "on_each_pair's_order": {"agree": 1, "disagree": 0}, "mean_difference": -0.005, "mean_absolute_difference_as_percent_of_the_mean_size": 2.6, "mean_absolute_difference_in_changes_between_members_as_percent_of_their_mean_size": 3.0}, "RPBE against r²SCAN+rVV10": {"on_each_member's_sign": {"agree": 2, "disagree": 0, "too_close_to_tell": 1}, "on_each_pair's_order": {"agree": 3, "disagree": 0}, "mean_difference": 0.393, "mean_absolute_difference_as_percent_of_the_mean_size": 57.6, "mean_absolute_difference_in_changes_between_members_as_percent_of_their_mean_size": 44.4}}}, {"quantity": "the reaction energy, in eV", "methods_and_checks": [{"for": ["4H-SiC, at a surface Si atom"], "about": "Plane-wave PAW DFT on slabs in the DFT code, with no zero-point terms. A learned potential proposed the structures, r²SCAN+rVV10 converged them, and any other method is a single point on those. This sort of step missed our check against measurements. Against 3 measured activation energies for an H atom to take hydrogen from silicon or diamond, with zero-point terms added and the lowest of our mechanisms for each, r²SCAN+rVV10 was off by 0.15 eV on average (131% of their mean size), and too low in each. Most of that error is diamond's, as silicon has almost no barrier. RPBE has no dispersion term, so can put a state that dispersion binds, as it does a large adsorbed molecule, far too high. The methods' agreement is therefore also counted without it. A value “on a cluster” is a hybrid's on the slab, corrected to the named method on a cluster that is cut from it, and so isn't independent of that hybrid's."}, {"for": ["AlN, at a surface Al atom, with one top atom in four uncovered", "GaN, at a surface Ga atom, with one top atom in four uncovered", "InN, at a surface In atom, with one top atom in four uncovered"], "about": "Plane-wave PAW DFT on slabs in the DFT code, with no zero-point terms. A learned potential proposed the structures, r²SCAN+rVV10 converged them, and any other method is a single point on those. This sort of step missed our check against measurements. Against 3 measured activation energies for an H atom to take hydrogen from silicon or diamond, with zero-point terms added and the lowest of our mechanisms for each, r²SCAN+rVV10 was off by 0.15 eV on average (131% of their mean size), and too low in each. Most of that error is diamond's, as silicon has almost no barrier. RPBE has no dispersion term, so can put a state that dispersion binds, as it does a large adsorbed molecule, far too high. The methods' agreement is therefore also counted without it."}], "members": [{"member": "4H-SiC, at a surface Si atom", "r²SCAN+rVV10": -0.76, "CCSD(T) on a cluster": -0.72, "HSE06-D3(BJ)": -0.8, "rev-vdW-DF2": -0.89, "RPBE": -0.95, "ωB97M-V": -0.7}, {"member": "AlN, at a surface Al atom, with one top atom in four uncovered", "r²SCAN+rVV10": -0.96, "HSE06-D3(BJ)": -1.01, "rev-vdW-DF2": -1.11, "RPBE": -1.15, "ωB97M-V": -0.85}, {"member": "GaN, at a surface Ga atom, with one top atom in four uncovered", "r²SCAN+rVV10": -1.11, "HSE06-D3(BJ)": -1.17, "rev-vdW-DF2": -1.3, "RPBE": -1.34}, {"member": "InN, at a surface In atom, with one top atom in four uncovered", "note": "Its own record lists a doubt. One of its states has partly filled levels, and so no true spin state.", "r²SCAN+rVV10": -2.15, "HSE06-D3(BJ)": -2.22, "rev-vdW-DF2": -2.39, "RPBE": -2.34}], "agreement": {"margin": 0.03, "all methods but CCSD(T) on a cluster and RPBE": {"on_each_member's_sign": {"agree": 4, "disagree": 0}, "on_each_pair's_order": {"agree": 6, "disagree": 0}}, "all methods": {"on_each_member's_sign": {"agree": 4, "disagree": 0}, "on_each_pair's_order": {"agree": 6, "disagree": 0}}, "HSE06-D3(BJ) against r²SCAN+rVV10": {"on_each_member's_sign": {"agree": 4, "disagree": 0}, "on_each_pair's_order": {"agree": 6, "disagree": 0}, "mean_difference": -0.055, "mean_absolute_difference_as_percent_of_the_mean_size": 4.4, "mean_absolute_difference_in_changes_between_members_as_percent_of_their_mean_size": 2.3}, "rev-vdW-DF2 against r²SCAN+rVV10": {"on_each_member's_sign": {"agree": 4, "disagree": 0}, "on_each_pair's_order": {"agree": 6, "disagree": 0}, "mean_difference": -0.178, "mean_absolute_difference_as_percent_of_the_mean_size": 14.3, "mean_absolute_difference_in_changes_between_members_as_percent_of_their_mean_size": 8.6}, "ωB97M-V against r²SCAN+rVV10": {"on_each_member's_sign": {"agree": 2, "disagree": 0}, "on_each_pair's_order": {"agree": 1, "disagree": 0}, "mean_difference": 0.085, "mean_absolute_difference_as_percent_of_the_mean_size": 9.9, "mean_absolute_difference_in_changes_between_members_as_percent_of_their_mean_size": 25.0}, "RPBE against r²SCAN+rVV10": {"on_each_member's_sign": {"agree": 4, "disagree": 0}, "on_each_pair's_order": {"agree": 6, "disagree": 0}, "mean_difference": -0.2, "mean_absolute_difference_as_percent_of_the_mean_size": 16.1, "mean_absolute_difference_in_changes_between_members_as_percent_of_their_mean_size": 2.8}}}]}